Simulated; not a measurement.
{"formula": "TmCuGe", "space_group": "P6_3/mmc", "property": "Bader charges", "method": {"name": "r²SCAN, with Bader's analysis of the density", "program": "our DFT code", "known_error": "In our tests on ten compounds of lanthanides with 4f in the core, our DFT code's charge on the lanthanide was 0.03 to 0.08 e higher than VASP's, and no other element's differed by more."}, "notes": ["A Bader charge is not an oxidation state: in a salt it's usually smaller, and in an alloy it also counts how the atoms share the space.", "Our own script averages the atoms' charges, and gives any maximum of the density on a bond between two like atoms of a non-metal or metalloid to those atoms.", "Electrons between the atoms, as in an electride, count as an atom's unless the density has a maximum there.", "The remaining notes are on the crystal's structure and ground state.", "A real form can lie above another if it is made at high pressure or temperature. DFT can also misrank two forms, as r²SCAN puts rutile above anatase, and hcp Co above bcc.", "Tm is calculated as trivalent, with its 4f electrons held in the core, so their moment and levels are left out. Its PAW file is pslibrary's, regenerated with an added f projector that was set by agreement with VASP."], "caution": "The crystal's structure or ground state is in some doubt; see the notes after the results.", "structure": {"cell": {"a": 4.153, "c": 7.331}, "sites": [["Tm", "2a", 0, 0, 0], ["Cu", "2c", "1/3", "2/3", 0.25], ["Ge", "2d", "1/3", "2/3", 0.75]], "relaxed_in": "r²SCAN", "starting_structure": "a calculated one from the Materials Project"}, "values": {"mean_charges_e": {"Tm": 1.66, "Cu": -0.48, "Ge": -1.18}, "mean_basin_volumes_Å3": {"Tm": 15.4, "Cu": 16.2, "Ge": 23.1}}, "ground_state": {"method": "r²SCAN", "program": "our DFT code", "energy_above_hull_meV_per_atom": 12, "magnetic_order_without_4f_moments": "none"}, "notes_on_the_results": {"notes": ["The remaining notes are on the crystal's structure and ground state.", "The crystal lies 12 meV per atom above another structure of this formula, one built by analogy with a form of ErCuGe, in space group P6_3mc."]}, "run_times": {"this_property": ["Our DFT code, r²SCAN single point with Bader charges (6 atoms, 1,008 k-points): 15 s on 4 vCPUs (AMD EPYC)."]}}